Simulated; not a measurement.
{"formula": "KTl3U2Te6", "space_group": "C2/m", "property": "electric field gradients and quadrupole couplings", "method": {"name": "r²SCAN+rVV10", "program": "dft", "known_error": "In our tests on 74 crystals, none a known magnet or with a U, 83 quadrupole couplings lay typically 10% from the measured ones, but small ones can be far off, and in four salts with nearly degenerate d orbitals Fe's Mössbauer splittings were mostly 1.6 to 3 times too large."}, "notes": ["The gradients are for atoms at rest. Vzz is the tensor's principal value of largest size. A coupling is the size of eQVzz/h, for the isotope's tabulated quadrupole moment Q (Stone, IAEA, INDC(NDS)-0833, 2021). A site's number counts its element's sites in the structure's order.", "Spin–orbit coupling is left out, which can move the gradients at and beside Tl, U and Te. In our tests it moved some heavy elements' by next to nothing, and Bi's in Bi₂Se₃ by over half.", "We haven't compared a gradient at Tl1 and Tl2 with measurement, so the known error doesn't cover it.", "The gradients are those of the magnetic state, whose order, uneven filling of the orbitals or slight distortion can give a site a gradient or an asymmetry that the structure's symmetry forbids. Where it makes a site's atoms differ, the largest is given. An NQR line leaves out the hyperfine field of that order, which would split it.", "The remaining notes are on the crystal's structure and ground state.", "A partly filled 5f shell has several states in r²SCAN, and a calculation can end in one that is up to 0.1 eV per atom above the lowest, with another gap and another ranking of the magnetic orders.", "The ground state's moments on uranium are the spins alone, without the orbital moments that spin–orbit coupling brings. The real moments on uranium, and their order, may be quite different, or they may vanish.", "The ground state leaves out spin–orbit coupling, which may narrow or close its gap.", "r²SCAN+rVV10 can choose the wrong magnetic order, or give one to a crystal that really has none."], "caution": "The crystal's structure or ground state is in some doubt; see the notes after the results.", "structure": {"cell": {"a": 20.582, "b": 4.543, "c": 9.655, "beta": 105.3}, "sites": [["K", "2a", 0, 0, 0], ["Tl", "2c", 0, 0, 0.5], ["Tl", "4i", 0.3444, 0, 0.1691], ["U", "4i", 0.3298, 0, 0.6712], ["Te", "4i", 0.1738, 0, 0.5606], ["Te", "4i", 0.1773, 0, 0.1153], ["Te", "4i", 0.4761, 0, 0.7317]], "relaxed_in": "r²SCAN+rVV10", "starting_structure": "a calculated one from the Alexandria database"}, "values": {"sites": {"K": {"Vzz_1e21_V_per_m2": 1.29, "asymmetry": 0.72, "Vzz_axis": "at 79° to its shortest bond (to Te)", "isotope": "39K", "quadrupole_coupling_size_MHz": 1.88, "highest_NQR_line_MHz": 1.01}, "Tl1": {"Vzz_1e21_V_per_m2": 17.6, "asymmetry": 0.14}, "Tl2": {"Vzz_1e21_V_per_m2": -9.57, "asymmetry": 0.32}, "U": {"Vzz_1e21_V_per_m2": null}, "Te1": {"Vzz_1e21_V_per_m2": 4.32, "asymmetry": 0.16}, "Te2": {"Vzz_1e21_V_per_m2": -3.29, "asymmetry": 0.38}, "Te3": {"Vzz_1e21_V_per_m2": 6.8, "asymmetry": 0.36}}}, "ground_state": {"method": "r²SCAN+rVV10", "program": "dft", "energy_above_hull_meV_per_atom": 39, "magnetic_order": "antiferromagnetic"}, "notes_on_the_results": {"notes": ["In 10²¹ V/m², Vzz comes out as −8.28 (asymmetry 0.70) at U. That isn't given as a value, since the f shell may be partly filled, and this calculation can't be relied on for which of its orbitals are filled.", "The remaining notes are on the crystal's structure and ground state.", "In r²SCAN+rVV10, a gap as narrow as this crystal's is often half the real one, or less."]}, "run_times": {"this_property": ["r²SCAN+rVV10 single point with electric field gradients (12 atoms, 96 k-points, spin-polarised): 12 min on 16 vCPUs (Intel Xeon)."]}}